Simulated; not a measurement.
{"formula": "CaSn0.25Rh0.75O3", "space_group": "Pnma", "property": "random alloy", "of": {"alloy": "CaSn1-xRhxO3", "x": 0.75}, "method": {"name": "r²SCAN on a special quasirandom cell of 80 atoms, at 0 K and without the entropy of mixing", "program": "The DFT code, and icet 4.0 for the arrangement", "known_error": "We have no test on such alloys, and in our tests on eight alloys of two metals, the mixing energy missed the measured or fitted one by 17 meV per atom on average, and by 48 in Cu–Au."}, "notes": ["In our tests two codes' mixing energies differed by up to 1.3 meV per atom, which here would be 0.03 eV in the interaction parameter.", "In our tests on metals, r²SCAN made strong magnets' moments 14% too large on average, and gave moments to many that have no magnetic order, which can also shift a mixing energy.", "Without a U, r²SCAN's gap in a compound with moments on an open d shell can be several times too narrow, or missing.", "Spin–orbit coupling is left out, though it is strong on Rh, and can change or remove the moments, and with them the order and any gap.", "The cell holds only 4 Sn atoms, so it is a rough stand-in for a random alloy.", "The distances are means over each shared site's 6 nearest atoms.", "The formation energy is relative to fcc Ca, fcc Rh, grey Sn and O₂ molecules."], "structure": {"cell": {"a": 5.599, "b": 7.687, "c": 5.365}, "sites": [["Ca", "4c", 0.0608, 0.25, 0.4839], [{"Sn": 0.25, "Rh": 0.75}, "4a", 0, 0, 0], ["O", "4c", 0.4644, 0.25, 0.6025], ["O", "8d", 0.1983, 0.552, 0.6946]], "relaxed_in": "r²SCAN", "starting_structure": "one between the relaxed CaSnO3 and CaRhO3, both begun in the structure of CaSnO3, which is a measured one from the Crystallography Open Database"}, "values": {"mixing_energy_meV_per_atom": 17.9, "interaction_parameter_eV_per_shared_site": 0.477, "formation_energy_eV_per_atom": -2.027, "net_spin_moment_μB_per_atom": 0.15, "mean_sizes_of_spin_moments_in_atomic_spheres_μB": {"Rh": 0.5, "O": 0.09}, "density_g_per_cm3": 5.61, "volume_Å3_per_atom": 11.55, "volume_above_vegards_law_percent": 0.2, "mean_nearest_neighbour_distances_Å": {"Sn–O": 2.05, "Rh–O": 2.01}}, "ground_state": {"method": "r²SCAN", "program": "dft", "energy_above_hull_meV_per_atom": 37}, "notes_on_the_results": {"notes": ["The cell has no gap in r²SCAN, so HSE06 wasn't run.", "Among measured and predicted phases the hull is of CaRhO3 (Cmcm) and CaSnO3 (Pnma), and lies 19 meV per atom below the end members in this structure, from which the mixing energy is taken.", "The mixing energy takes the end members on the cell's own k-points, and would be 17.9 meV per atom with them on their usual meshes. In our tests on small cells of metals, the k-points left errors of up to 4 meV per atom in the mixing energy.", "The cell's spins were started in the ferromagnetic order that was found for CaRhO3. No other start was tried, so a lower state may exist, and a real alloy's spins may be disordered. The mixing energy is taken from each end member's own lowest state, which for CaSnO3 has no moments.", "The structure is the supercell's average, in CaSnO3's symmetry, and the atoms lie up to 0.09 Å from its sites. A learned potential took the relaxation's first steps, and DFT finished it."]}, "run_times": {"this_property": ["r²SCAN single point, 3 runs (20 atoms): from 10 s (36 k-points, spin-polarised) to 52 s (150 k-points) on 4 vCPUs, summing to 72 s.", "r²SCAN relaxation (20 atoms, 36 k-points, 5 steps): 17 s on 4 vCPUs (Intel Xeon).", "r²SCAN single point with band energies (20 atoms, 36 k-points, bands at 71 k-points): 7 s on 16 vCPUs (AMD EPYC).", "r²SCAN single point with band energies (20 atoms, 36 k-points, bands at 8 k-points): 17 s on 4 vCPUs (Intel Xeon).", "r²SCAN+SOC single point with band energies (20 atoms, 24 k-points, bands at 13 k-points): 12 s on 16 vCPUs (AMD EPYC).", "The learned potential PET-MAD, first guess at the structure, which DFT may not use (20 atoms): 11 s on 4 vCPUs (Intel Xeon).", "r²SCAN single point, 7 runs (20 atoms): from 14 s (90 k-points, light settings) to 25 s (54 k-points, spin-polarised) on 4 vCPUs, summing to 2.3 min.", "r²SCAN single point, 25 runs: from 9 s (20 atoms, 90 k-points, spin-polarised, light settings) to 8.5 min (80 atoms, 120 k-points, spin-polarised) on 16 vCPUs (AMD EPYC), summing to 22 min.", "r²SCAN relaxation, 6 runs (spin-polarised): from 22 s (20 atoms, 180 k-points, 6 steps) to 9.2 min (80 atoms, 60 k-points, 6 steps) on 16 vCPUs (AMD EPYC), summing to 16 min.", "r²SCAN single point with band energies, 2 runs (20 atoms, 512 k-points, spin-polarised): 33 s (bands at 22 k-points) and 43 s (bands at 205 k-points) on 16 vCPUs (AMD EPYC).", "The learned potential PET-OMat, relaxations of the shaken end members, with the choice of their supercell (80 atoms): 31 s on 4 vCPUs (Intel Xeon).", "icet and the learned potential PET-OMat, search for a special quasirandom structure, and its relaxation to start DFT from (80 atoms): 31 s on 4 vCPUs (Intel Xeon).", "Together these used 11 vCPU-hours.", "Of these, the runs added for a random alloy's supercell (methods run: r²SCAN, a learned potential) used 11 vCPU-hours.", "A calculation may also rest on runs that weren't added for it.", "Its runs, timed or not, include those on its pure end members."]}}